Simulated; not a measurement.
{"formula": "Dy3GaO6", "space_group": "Cmc2_1", "property": "band gap under pressure", "method": {"name": "r²SCAN, from cells of slightly less and more volume with the shape and atoms relaxed, at 0 K", "program": "our DFT code", "known_error": "In our tests of r²SCAN on nine mostly stiff crystals without moments, the gap's dE/d ln V was on average 1.0 eV from the measured one and its dE/dP 7 meV per GPa, though a soft crystal's error per GPa can be many times that; none of those tests used our PAW files with 4f in the core."}, "notes": ["With 4f held in the core, the band edges are those of the other electrons, and the real crystal may have a 4f level between them.", "The remaining notes are on the crystal's structure and ground state.", "Dy is calculated as trivalent, with its 4f electrons held in the core, so their moment and levels are left out. Its PAW file is pslibrary's, regenerated with an added f projector that was set by agreement with VASP.", "The gap in r²SCAN is usually too narrow, but the 4f levels that are left out, above all Pr's and Tb's, can really lie inside a wide gap, and make the real one narrower still."], "values": {"gap_slope_with_pressure_meV_per_GPa": 22.0, "gap_slope_with_log_volume_eV": -3.44, "least_direct_gap_slope_with_log_volume_eV": -3.92, "hydrostatic_bulk_modulus_GPa": 156}, "structure": {"cell": {"a": 8.828, "b": 11.065, "c": 5.399}, "sites": [["Dy", "4a", 0, 0.1023, 0], ["Dy", "8b", 0.1929, 0.3948, 0.0479], ["Ga", "4a", 0, 0.3069, 0.5787], ["O", "4a", 0, 0.284, 0.2423], ["O", "4a", 0, 0.4611, 0.7208], ["O", "8b", 0.1603, 0.0163, 0.2748], ["O", "8b", 0.158, 0.2365, 0.7567]], "relaxed_in": "r²SCAN", "starting_structure": "a measured one from the Crystallography Open Database"}, "ground_state": {"method": "r²SCAN", "program": "our DFT code", "energy_above_hull_meV_per_atom": 0, "band_gap_eV": 4.3, "magnetic_order_without_4f_moments": "none"}, "notes_on_the_results": {"notes": ["With 2% less and more volume (steps of 0.02 in ln V), and the shape and atoms relaxed, the pressure changes by +3.27 and −2.98 GPa, which is a bulk modulus of 156 GPa. Each 1% of volume changes a by 0.35%, b by 0.39% and c by 0.26%.", "The r²SCAN gap changes by +68 meV when squeezed and by −69 meV when stretched, so dE/d ln V is −3.44 eV and dE/dP is 22.0 meV per GPa.", "The least direct gap changes by +78 meV when squeezed and by −79 meV when stretched, so its dE/d ln V is −3.92 eV and its dE/dP is 25.1 meV per GPa."]}, "run_times": {"this_property": ["Our DFT code, r²SCAN relaxation in a fixed cell, 6 runs (20 atoms, 180 k-points): from 18 s (1 step) to 40 s (5 steps) on 16 vCPUs (AMD EPYC), summing to 3.1 min.", "Our DFT code, r²SCAN single point with band energies, 3 runs (20 atoms, 48 k-points): from 27 s (bands at 19 k-points) to 31 s (bands at 31 k-points) on 4 vCPUs (AMD EPYC), summing to 89 s.", "Together these used 56 vCPU-minutes."]}}